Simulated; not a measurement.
{"formula": "Ge2ON2", "space_group": "Cmc2_1", "property": "point defect", "of": {"defect": "N vacancy"}, "method": {"name": "HSE06 supercell at one k-point, with the atoms held where r²SCAN left them after a search in PBEsol, and corrected for its size", "program": "VASP 6.6.1, with our DFT code for the band gap and the permittivities, and pydefect 0.10.1 for the correction", "known_error": "Seven anion vacancies' levels were 0.5 eV from measured ones on average."}, "notes": ["Charges from +3 to −3 were calculated, in a supercell of 60 atoms whose images lie 9.8 Å apart. There, at one mean-value k-point, away from Γ, VASP relaxed 21 defect structures with PBEsol, and then, with r²SCAN, the best at each charge that the defect held. A relaxation stops, often at its first step in the second functional, once it is predicted to gain under 4 meV more in the first or 8 meV in the second, and that gain is counted. One that runs out of steps may have up to 50 meV left. The size correction (after Kumagai and Oba) uses a static permittivity of 6.6 to 7.6 by axis.", "Only the nearest neighbours are listed, so longer bonds may be left out.", "The remaining notes are on the crystal's structure and ground state.", "The gap in r²SCAN is typically 20 to 30% too narrow, by our tests."], "caution": "Some of these results are doubtful; see the notes after them.", "values": {"host_band_gap_eV": 4.43, "stable_charges": [3, 1, 0, -1], "further_charges_may_be_stable": true, "transition_levels": [{"charges": "+3/+1", "above_valence_band_eV": 0.52, "below_conduction_band_eV": 3.91}, {"charges": "+1/0", "above_valence_band_eV": 2.77, "below_conduction_band_eV": 1.67}, {"charges": "0/-1", "above_valence_band_eV": 2.82, "below_conduction_band_eV": 1.61}]}, "structure": {"cell": {"a": 9.33, "b": 5.775, "c": 5.124}, "sites": [["Ge", "8b", 0.1751, 0.1542, 0], ["O", "4a", 0, 0.2404, 0.0817], ["N", "8b", 0.2083, 0.1283, 0.6508]], "relaxed_in": "r²SCAN", "starting_structure": "a measured one from the Crystallography Open Database"}, "ground_state": {"method": "r²SCAN", "program": "our DFT code", "energy_above_hull_meV_per_atom": 4, "magnetic_order": "none"}, "notes_on_the_results": {"notes": ["VASP then ran HSE06 on seven of the defect's structures and on the perfect cell, with the atoms held. Those are the states that were stable in r²SCAN or might become so, and the hybrid hasn't tested any other charge. The valence-band top is the perfect cell's highest level, moved by r²SCAN's step from its k-point to the true top, and the gap of 4.4 eV is HSE06's by our DFT code.", "As the Fermi level rises through the gap, the defect's charge goes from +3 to +1, then 0, then −1. (+3/+1) lies 0.52 eV above the valence-band top and 3.91 eV below the conduction-band bottom. It takes more than one electron at once (negative U), and there the charge +2 lies 0.55 eV higher. (+1/0) lies 2.77 eV above the valence-band top and 1.67 eV below the conduction-band bottom. (0/−1) lies 2.82 eV above the valence-band top and 1.61 eV below the conduction-band bottom.", "Counting from the valence-band top, the study from r²SCAN's energies, in the same gap, has (+3/+1) at 0.42 eV; (+1/0) at 2.56 eV; (0/−1) at 2.79 eV.", "At a charge of +3, one Ge atom nearby moves 1.0 Å away from the site, and then has 2 O at 1.73 to 2.04 Å and 2 N at 1.81 Å, while one other Ge atom moves 1.0 Å away from the site. At a charge of +1, one Ge atom nearby moves 1.1 Å away from the site, and then has 2 O at 1.74 to 2.01 Å and 2 N at 1.81 Å. At a charge of 0, with one unpaired electron and 63% of the atoms' spin on two Ge and one O, its 3 nearest Ge (at first 1.83 Å away) move by up to 0.3 Å inwards. At a charge of −1, its 3 nearest Ge (at first 1.83 Å away) move by up to 0.4 Å inwards.", "The study in r²SCAN has these doubts, which the hybrid hasn't tested. With the Fermi level at the valence-band top, O on N's site and a distant vacancy of O together cost 2.6 eV less, so there this vacancy may turn into such a pair.", "The charge 0 is stable by only 0.02 eV, which is within this method's error, so it may not be stable at all. In the study in r²SCAN, the last hole at a charge of +3 is bound hardly more deeply, if at all, than one that traps itself in the perfect crystal, which gains 0.40 eV with its self-interaction avoided. So it may belong or pass to the host, and that charge may not be stable. HSE06 often makes so wide a gap too narrow, by a few tenths of an eV or, in the widest, by over 2 eV, so levels may lie further from one edge or both than is given, and one just inside the true gap may be missed.", "The remaining notes are on the crystal's structure and ground state.", "Only estimates put some other structures of this formula higher, so one may still be lower. They rest partly on a stored DFT result in VASP's r²SCAN, shifted by a fit to the scale of our DFT code's r²SCAN, and partly on structures that a learned potential relaxed, and DFT didn't."]}, "run_times": {"this_property": ["Our DFT code, r²SCAN single point (10 atoms, 72 k-points): 11 s on 4 vCPUs (AMD EPYC).", "Our DFT code, HSE06 single point with band energies (10 atoms, 48 k-points, bands at 2 k-points): 41 s on 16 vCPUs (AMD EPYC).", "Our DFT code, r²SCAN single point with band energies (10 atoms, 180 k-points, bands at 4 k-points): 15 s on 4 vCPUs (AMD EPYC).", "Our DFT code, r²SCAN DFPT Γ-point phonons, permittivity and Born charges with their ground state (10 atoms, 72 k-points, further k-points of its own for the field's response): 11 s on 16 vCPUs (AMD EPYC).", "pydefect, finite-size charge corrections, 30 runs: 2 to 4 s each on 4 vCPUs, summing to 71 s.", "Its runs, timed or not, include those on the perfect crystal, and the semilocal search for the defect's structures."]}}